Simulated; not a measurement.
{"formula": "Sr2CaWO6", "space_group": "I4/m", "property": "band gap", "method": {"name": "HSE06, without phonons or spin–orbit coupling, but for the values that name the coupling", "program": "dft"}, "notes": ["HSE06's band edges were sought on its k-mesh, at points where the ground state's bands lie at or near their edges, and where its own levels pointed to a narrower gap. So a place that symmetry doesn't fix is usually taken from those bands, and is only rough.", "The change that spin–orbit coupling makes to the gap is from HSE06 made self-consistent with it.", "Coordinates of k are in the reciprocal axes of the conventional cell.", "The remaining notes are on the crystal's structure and ground state.", "A real form can lie above another if it is made at high pressure or temperature. DFT can also misrank two forms, as r²SCAN puts rutile above anatase, and hcp Co above bcc."], "structure": {"cell": {"a": 5.754, "c": 8.355}, "sites": [["Sr", "4d", 0, 0.5, 0.25], ["Ca", "2a", 0, 0, 0], ["W", "2b", 0, 0, 0.5], ["O", "4e", 0, 0, 0.2694], ["O", "8h", 0.2091, 0.3366, 0]], "relaxed_in": "r²SCAN", "starting_structure": "a calculated one from the Materials Project"}, "values": {"band_gap_eV": 4.55, "gap_type": "indirect", "valence_top_at": "near k = (0.1, 0.43, 0.33)", "conduction_bottom_at": "zone-boundary point k = (0.5, 0.5, 0)", "least_direct_gap_eV": 4.6, "least_direct_gap_at": "zone-boundary point k = (0.5, 0.5, 0)", "band_gap_with_spin_orbit_eV": 4.54, "least_direct_gap_with_spin_orbit_eV": 4.58}, "measured": ["Measured on Sr2CaWO6 (double perovskite, P21/c): band gap 3.51 eV (powder, optical gap quoted from earlier work).", "Measured on Sr2CaWO6 (P21/c): band gap 3.6 eV (powder, diffuse reflectance).", "Measured on Sr2CaWO6 (P21/c): optical gap 3.6 eV (at room temperature, from the onset of optical absorption)."], "ground_state": {"method": "r²SCAN", "program": "dft", "energy_above_hull_meV_per_atom": 17, "band_gap_eV": 3.51, "band_gap_with_spin_orbit_eV": 3.48, "magnetic_order": "none"}, "notes_on_the_results": {"notes": ["The remaining notes are on the crystal's structure and ground state.", "The crystal lies 17 meV per atom above another structure of this formula, a measured one (COD 2104688) in space group P2_1/c."], "on_the_method": {"known_error": "In our tests on 35 oxides of early transition metals to which it gave over 4 eV, HSE06's gap was always wider than the measured one, mostly an edge of absorption, by 1.0 eV on average."}}, "run_times": {"this_property": ["HSE06 single point with band energies, 2 runs (10 atoms): 7 s (3×3×3 k-mesh, bands at 2 k-points) and 12 s (4×4×4 k-mesh, bands at 3 k-points) on 16 vCPUs (AMD EPYC).", "HSE06+SOC single point with band energies (10 atoms, 3×3×3 k-mesh, bands at 2 k-points): 37 s on 16 vCPUs (AMD EPYC).", "Together these used 15 vCPU-minutes."]}}